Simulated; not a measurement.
{"subject": "Si with V on 3.12% of the Si sites (1.5×10²¹ cm⁻³)", "series": ["Dopants on 3.12% of the Si sites of Si (1.5×10²¹ cm⁻³)", "V in Si"], "host": {"name": "Si", "space_group": "Fd-3m", "conventional_vectors_ang": {"a": [5.444, 0.0, 0.0], "b": [0.0, 5.444, 0.0], "c": [0.0, 0.0, 5.444]}, "about": "Its lattice was relaxed beforehand in our DFT code, with r²SCAN.", "conduction_edge_at": "0.83 of the way from Γ to X", "valence_edge_at": "Γ"}, "cell": {"about": "One neutral dopant in a periodic cell with the undoped lattice, so the dopants form an ordered array, all of them substitutional, with no pairs, clusters or compensating defects. It doesn't show whether so much can be dissolved, or how much of it would be active in a real sample. In particular, one neutral dopant can't form a negative DX centre by taking another's electron.", "formula": "Si31V", "nearest_dopants_apart_ang": 9.4, "vectors_ang": [[-5.444, 5.444, 5.444], [5.444, -5.444, 5.444], [5.444, 5.444, -5.444]]}, "structure": {"method": "r²SCAN in VASP 6.6.1 (our patched build), on a k-mesh of 3×3×3, through Γ, with our own optimiser. PBEsol first relaxed 6 starts with no symmetry in a cell of 64 atoms: the dopant on its site, with its neighbours moved out or in, with a bond broken in either of two ways, and shaken. r²SCAN then relaxed the lowest few there, each with the symmetry that it nearly had, and the best once more with no symmetry and a bond stretched. The lowest, and up to three others that might be lower at this concentration, were then relaxed in this cell. A form with less symmetry is taken only if it's lower by about 0.03 eV. In r²SCAN, a dopant whose valence differs from the replaced atom's began with a moment, and unless one is given lost it, or was lower without it. A hybrid's own relaxation, which wasn't run, might trap a carrier that this leaves free. On a k-mesh of 6×6×6, shifted off Γ, the best form's forces were large, so it was relaxed again there.", "site": "Si site, beside 4 Si", "point_group": "-43m", "keeps_the_site's_symmetry": true, "dopant's_move_ang": 0.0, "bonds_ang": ["Si 2.465", "Si 2.465", "Si 2.465", "Si 2.465"], "moment_bohr_magnetons": 2.94, "the_replaced_atom's_bonds_ang": ["Si 2.357", "Si 2.357", "Si 2.357", "Si 2.357"], "atoms_near_the_dopant_ang": ["V 0.000 0.000 0.000", "Si -1.423 1.423 1.423", "Si -1.423 -1.423 -1.423", "Si 1.423 -1.423 1.423", "Si 1.423 1.423 -1.423", "Si -0.002 -2.737 2.737", "Si -0.002 2.737 -2.737", "Si -2.737 -0.002 2.737", "Si 2.737 2.737 0.002", "Si 2.737 0.002 2.736", "Si -2.737 2.737 -0.002", "Si 0.002 2.737 2.736", "Si 0.002 -2.737 -2.737", "Si 2.737 -0.002 -2.737", "Si 2.737 -2.737 -0.002", "Si -2.737 0.002 -2.737", "Si -2.737 -2.737 0.002"]}, "lattice_strain": {"method": "r²SCAN in VASP 6.6.1 (our patched build): the doped cell's stress, less the undoped cell's and corrected for the plane waves' cutoff and the forces left on its atoms, over the host's stiffness. This is the strain that would free the cell, to first order, averaged over the dopant's orientations. It includes the free carriers' own effect. The bands below are at the undoped lattice, and the gap's further change is the undoped host's under this strain, in r²SCAN.", "known_error": "Against measured lattices, for 17 dopants in Si, Ge, diamond, GaAs, GaSb and two oxides, the median error in the strain over the dopants' density was 0.25 Å³, or 9%, with every sign right, which passed our check. In those oxides, Nb's in SrTiO₃ was 1% too large, and Sn's in In₂O₃ 37% too small. It has no layered host.", "mean_linear_strain_percent": 0.344, "linear_strain_over_the_dopants'_density_ang3": 2.22, "gap's_further_change_eV": 0.018}, "bands": {"method": "Each method is a self-consistent run in VASP 6.6.1 (our patched build) on the structure above, with a Gaussian smearing of 0.08 eV and no spin–orbit coupling. Our own script unfolds its orbitals by projecting them on the host's Bloch states. A doped cell's band edge is where most of the weight of the host's edge state has gone, so the dopant's own states may lie in the gap beyond it. Where the dopant splits degenerate states, an edge or valley is the mean of those that fold onto one k-point of the cell. Changes are from the same cell with no dopant, and an edge's own shift is against the mean potential at the cores of the host's atoms beyond the dopant's neighbours. A share on an atom is that of the weight within all the atoms' spheres. Carriers count as free where over half of their orbital (or 35%, if that gives a whole number of them) lies on the host's few states nearest the edge, or nearly all on its nearest dozen, and the edge itself holds some. Two filled orbitals that share one such state evenly count as one. The plane waves reach 330 eV, with the PAW files Si_GW and V_sv. Levels are from the doped cell's valence edge, and their ranges are over the k-points that were run. The dopant's own are the states with over a quarter of their weight on it, within the energies that were looked at. For these levels, an edge that isn't well defined is taken as the undoped cell's, aligned by the potential at the cores, or, in a cell with no free carriers or partly filled band, as its lowest empty level, if that is higher.", "known_error": "Which of a dopant's carriers are bound, and its own levels, weren't checked against measurements, and one dopant in a cell can't be a mixture of charge states. Mo on 6.25% of In₂O₃'s In sites has no free electrons here in HSE06, though measured Mo-doped films have 2 to 5×10²⁰ cm⁻³. In our tests on F in ZnO and Al in Si, a cutoff of 620 eV with finer grids moved the meta-GGAs' change of gap, Fermi level and mass by at most 1%. For Al in 54 atoms of Si, a finer k-mesh moved HSE06's by 3%, 1% and under 1%. The array's shape matters. For 147 dopants in two shapes of cell, scaled to one concentration, r²SCAN's change of gap differed by a median of 0.012 eV (28% of it), and for one in ten by over 0.04 eV, or more than its own size. ", "HSE06, a screened hybrid": {"k_mesh": "2×2×2, shifted off Γ", "spin": "It was started with a moment, and the array's moments are all parallel. An edge's level is the two spins' mean.", "outcome": "The dopant mixes so strongly with the host's valence band that its holes are neither clearly free nor clearly bound, so they are given no number, Fermi level or mass.", "moment_bohr_magnetons": {"cell": 3.0, "in_the_dopant's_sphere": 2.4, "in_its_neighbours'": 0.0}, "undoped_gap_eV": 1.142, "conduction_edge": {"shift_eV": 0.088, "weight_kept_percent": 67, "on_the_dopant_percent": 16.0, "split_in_the_majority_spin_between": [{"shift_eV": 0.101, "weight_percent": 67}, {"shift_eV": 0.606, "weight_percent": 19}], "minority_spin_over_majority_eV": -0.027}, "valence_edge": {"note": "It isn't well defined, since the dopant spreads its weight over levels that lie well apart.", "split_in_the_minority_spin_between": [{"shift_eV": -0.674, "weight_percent": 21}, {"shift_eV": 0.203, "weight_percent": 70}]}, "dopant's_own_levels": [{"shell": "d", "lies": "in the valence band", "spin": "majority", "on_the_dopant_percent": 51}, {"shell": "d", "lies": "in the valence band", "spin": "minority", "mean_eV": -0.11, "range_eV": [-0.08], "filled_percent": 55, "on_the_dopant_percent": 26}, {"shell": "d", "lies": "in the conduction band", "spin": "majority", "mean_eV": 1.7, "filled_percent": 0, "on_the_dopant_percent": 55}, {"shell": "d", "lies": "in the conduction band", "spin": "minority", "mean_eV": 2.46, "filled_percent": 0, "on_the_dopant_percent": 37}, {"shell": "d", "lies": "in the conduction band", "spin": "minority", "filled_percent": 0, "on_the_dopant_percent": 30}], "energies_looked_at_eV": [-1.5, 3.6]}, "r²SCAN, a meta-GGA": {"k_mesh": "6×6×6, shifted off Γ", "spin": "It was started with a moment, and the array's moments are all parallel. An edge's level is the two spins' mean.", "outcome": "The dopant mixes so strongly with the host's valence band that its holes are neither clearly free nor clearly bound, so they are given no number, Fermi level or mass.", "moment_bohr_magnetons": {"cell": 2.94, "in_the_dopant's_sphere": 2.26, "in_its_neighbours'": -0.03}, "undoped_gap_eV": 0.779, "conduction_edge": {"shift_eV": 0.116, "weight_kept_percent": 61, "on_the_dopant_percent": 19.0, "split_in_the_majority_spin_between": [{"shift_eV": -1.246, "weight_percent": 9}, {"shift_eV": 0.143, "weight_percent": 61}, {"shift_eV": 0.595, "weight_percent": 21}], "minority_spin_over_majority_eV": -0.055}, "valence_edge": {"note": "It isn't well defined, since the dopant spreads its weight over levels that lie well apart.", "split_in_the_minority_spin_between": [{"shift_eV": -0.689, "weight_percent": 15}, {"shift_eV": 0.069, "weight_percent": 73}]}, "dopant's_own_levels": [{"shell": "d", "lies": "in the valence band", "spin": "majority", "mean_eV": -0.65, "range_eV": [-0.24], "filled_percent": 99, "on_the_dopant_percent": 58}, {"shell": "d", "lies": "in the valence band", "spin": "minority", "mean_eV": -0.31, "range_eV": [-0.73, 0.01], "filled_percent": 67, "on_the_dopant_percent": 29}, {"shell": "d", "lies": "in the conduction band", "spin": "majority", "mean_eV": 1.3, "range_eV": [0.91, 1.95], "filled_percent": 0, "on_the_dopant_percent": 53}, {"shell": "d", "lies": "in the conduction band", "spin": "minority", "mean_eV": 2.35, "range_eV": [1.36, 3.65], "filled_percent": 0, "on_the_dopant_percent": 43}], "energies_looked_at_eV": [-1.4, 3.3]}, "TASK, a meta-GGA made for band gaps": {"k_mesh": "6×6×6, shifted off Γ", "spin": "It was started with a moment, and the array's moments are all parallel. An edge's level is the two spins' mean.", "outcome": "The dopant mixes so strongly with the host's valence band that its holes are neither clearly free nor clearly bound, so they are given no number, Fermi level or mass.", "moment_bohr_magnetons": {"cell": 3.0, "in_the_dopant's_sphere": 2.52, "in_its_neighbours'": -0.11}, "undoped_gap_eV": 1.024, "conduction_edge": {"shift_eV": 0.112, "weight_kept_percent": 51, "on_the_dopant_percent": 20.0, "split_in_the_majority_spin_between": [{"shift_eV": -1.533, "weight_percent": 7}, {"shift_eV": 0.103, "weight_percent": 51}, {"shift_eV": 0.518, "weight_percent": 32}], "minority_spin_over_majority_eV": 0.019}, "valence_edge": {"note": "It isn't well defined, since the dopant spreads its weight over levels that lie well apart.", "split_in_the_minority_spin_between": [{"shift_eV": -0.753, "weight_percent": 18}, {"shift_eV": 0.176, "weight_percent": 73}]}, "dopant's_own_levels": [{"shell": "d", "lies": "in the valence band", "spin": "majority", "mean_eV": -0.81, "range_eV": [-2.05, -0.28], "on_the_dopant_percent": 57}, {"shell": "d", "lies": "in the conduction band", "spin": "majority", "mean_eV": 1.35, "range_eV": [1.06, 2.08], "filled_percent": 0, "on_the_dopant_percent": 58}, {"shell": "d", "lies": "in the conduction band", "spin": "minority", "mean_eV": 3.01, "range_eV": [2.19, 4.18], "filled_percent": 0, "on_the_dopant_percent": 36}], "energies_looked_at_eV": [-1.5, 3.6]}, "LAK, a meta-GGA made for gaps and bonding": {"k_mesh": "6×6×6, shifted off Γ", "spin": "It was started with a moment, and the array's moments are all parallel. An edge's level is the two spins' mean.", "outcome": "The dopant mixes so strongly with the host's valence band that its holes are neither clearly free nor clearly bound, so they are given no number, Fermi level or mass.", "moment_bohr_magnetons": {"cell": 3.0, "in_the_dopant's_sphere": 2.28, "in_its_neighbours'": -0.02}, "undoped_gap_eV": 1.137, "conduction_edge": {"shift_eV": 0.089, "weight_kept_percent": 60, "on_the_dopant_percent": 22.0, "split_in_the_majority_spin_between": [{"shift_eV": 0.106, "weight_percent": 60}, {"shift_eV": 0.541, "weight_percent": 25}], "minority_spin_over_majority_eV": -0.033}, "valence_edge": {"note": "It isn't well defined, since the dopant spreads its weight over levels that lie well apart.", "split_in_the_minority_spin_between": [{"shift_eV": -0.658, "weight_percent": 18}, {"shift_eV": 0.122, "weight_percent": 72}]}, "dopant's_own_levels": [{"shell": "d", "lies": "in the valence band", "spin": "majority", "mean_eV": -0.65, "range_eV": [-1.68, -0.27], "on_the_dopant_percent": 58}, {"shell": "d", "lies": "in the valence band", "spin": "minority", "mean_eV": -0.24, "range_eV": [-0.64, 0.06], "filled_percent": 67, "on_the_dopant_percent": 29}, {"shell": "d", "lies": "in the conduction band", "spin": "majority", "mean_eV": 1.57, "range_eV": [1.22, 2.23], "filled_percent": 0, "on_the_dopant_percent": 57}, {"shell": "d", "lies": "in the conduction band", "spin": "minority", "mean_eV": 2.58, "range_eV": [1.68, 3.94], "filled_percent": 0, "on_the_dopant_percent": 44}], "energies_looked_at_eV": [-1.4, 3.5]}}, "run_times": ["PBEsol relaxation of a doped cell in VASP, 6 runs (64 atoms): 353 to 816 s each on 8 vCPUs (AMD EPYC, Intel Xeon).", "r²SCAN relaxation of a doped cell in VASP, 3 runs (32 to 64 atoms): 775 to 1,063 s each on 16 vCPUs (AMD EPYC, Intel Xeon).", "r²SCAN relaxation of a doped cell in VASP (64 atoms): 2,231 s on 32 vCPUs (Intel Xeon).", "r²SCAN relaxation of a doped cell in VASP (32 atoms): 317 s on 8 vCPUs (Intel Xeon).", "r²SCAN stress of the doped cell in VASP, 2 runs (32 atoms): 695 to 1,236 s each on 8 vCPUs (AMD EPYC).", "r²SCAN stress of the undoped cell in VASP (32 atoms): 367 s on 8 vCPUs (AMD EPYC).", "r²SCAN bands of the doped cell in VASP (32 atoms): 450 s on 16 vCPUs (AMD EPYC).", "r²SCAN bands of the undoped cell in VASP (32 atoms): 374 s on 8 vCPUs (AMD EPYC).", "r²SCAN bands of the undoped cell with carriers in a uniform background in VASP (32 atoms): 346 s on 8 vCPUs (Intel Xeon).", "TASK bands of the doped cell in VASP (32 atoms): 413 s on 16 vCPUs (AMD EPYC).", "TASK bands of the undoped cell in VASP (32 atoms): 290 s on 8 vCPUs (Intel Xeon).", "TASK bands of the undoped cell with carriers in a uniform background in VASP (32 atoms): 294 s on 8 vCPUs (Intel Xeon).", "LAK bands of the doped cell in VASP (32 atoms): 325 s on 16 vCPUs (AMD EPYC).", "LAK bands of the undoped cell in VASP (32 atoms): 330 s on 8 vCPUs (Intel Xeon).", "LAK bands of the undoped cell with carriers in a uniform background in VASP (32 atoms): 309 s on 8 vCPUs (Intel Xeon).", "HSE06 bands of the doped cell in VASP (32 atoms): 964 s on 32 vCPUs (AMD EPYC).", "HSE06 bands of the undoped cell in VASP (32 atoms): 473 s on 16 vCPUs (AMD EPYC).", "HSE06 bands of the undoped cell with carriers in a uniform background in VASP (32 atoms): 535 s on 16 vCPUs (AMD EPYC)."]}